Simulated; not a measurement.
{"formula": "SrBPO5", "space_group": "P3_121", "property": "infrared spectrum", "method": {"name": "r²SCAN, from the harmonic vibrations at Γ and the Born charges", "program": "dft", "known_error": "In our tests of r²SCAN on 200 measured infrared and Raman lines of 41 crystals, half of the frequencies were within 1.6% and nine in ten within 7%, soft ones worst, but no intensity was compared with a measurement."}, "notes": ["By symmetry, the optical modes are 10A1, seen in Raman spectra alone; 13A2, seen in infrared spectra alone; and 23E, seen in both Raman and infrared spectra.", "Only a few kinds of bond are examined in naming a mode's motion, so it may also stretch others.", "The lines are at their harmonic, transverse frequencies. Stability away from Γ wasn't calculated. Intensities are areas, averaged over directions and for a mole of the formula as it's written. A relative one has the largest as 100, and is null where symmetry forbids the line. Brackets give the direction of the field that is absorbed. Only the main shares of the kinetic energy are given.", "The remaining notes are on the crystal's structure and ground state.", "The gap in r²SCAN is typically 20 to 30% too narrow, by our tests."], "values": {"infrared_active_lines": 36, "strongest_line_cm-1": 955, "its_intensity_km_per_mol": 1255, "total_intensity_km_per_mol": 6161, "highest_polar_longitudinal_frequency_cm-1": 1268, "lines": [{"frequency_cm-1": 33, "symmetry": "A2 (∥ c)", "relative_intensity": 0, "raman_active": false, "kinetic_energy": "O 92%"}, {"frequency_cm-1": 86, "symmetry": "E (⊥ c)", "relative_intensity": 0, "raman_active": true, "kinetic_energy": "O 65%, Sr 30%"}, {"frequency_cm-1": 105, "symmetry": "A1", "relative_intensity": null, "raman_active": true, "kinetic_energy": "Sr 99%"}, {"frequency_cm-1": 105, "symmetry": "A2 (∥ c)", "relative_intensity": 0, "raman_active": false, "kinetic_energy": "O 46%, Sr 43%"}, {"frequency_cm-1": 106, "symmetry": "E (⊥ c)", "relative_intensity": 0, "raman_active": true, "kinetic_energy": "Sr 91%"}, {"frequency_cm-1": 126, "symmetry": "E (⊥ c)", "relative_intensity": 5, "raman_active": true, "kinetic_energy": "Sr 65%, O 30%"}, {"frequency_cm-1": 128, "symmetry": "A2 (∥ c)", "relative_intensity": 0, "raman_active": false, "kinetic_energy": "O 66%, P 21%"}, {"frequency_cm-1": 146, "symmetry": "A2 (∥ c)", "relative_intensity": 11, "raman_active": false, "kinetic_energy": "Sr 47%, O 42%"}, {"frequency_cm-1": 158, "symmetry": "E (⊥ c)", "relative_intensity": 10, "raman_active": true, "kinetic_energy": "O 60%, Sr 31%"}, {"frequency_cm-1": 189, "symmetry": "E (⊥ c)", "relative_intensity": 6, "raman_active": true, "kinetic_energy": "O 50%, Sr 34%"}, {"frequency_cm-1": 190, "symmetry": "A2 (∥ c)", "relative_intensity": 0, "raman_active": false, "kinetic_energy": "Sr 52%, O 40%"}, {"frequency_cm-1": 230, "symmetry": "A1", "relative_intensity": null, "raman_active": true, "kinetic_energy": "O 98%"}, {"frequency_cm-1": 232, "symmetry": "E (⊥ c)", "relative_intensity": 0, "raman_active": true, "kinetic_energy": "O 75%, P 19%"}, {"frequency_cm-1": 270, "symmetry": "A1", "relative_intensity": null, "raman_active": true, "kinetic_energy": "O 81%, P 17%"}, {"frequency_cm-1": 272, "symmetry": "E (⊥ c)", "relative_intensity": 0, "raman_active": true, "kinetic_energy": "O 76%, P 22%"}, {"frequency_cm-1": 280, "symmetry": "E (⊥ c)", "relative_intensity": 0, "raman_active": true, "kinetic_energy": "O 93%"}, {"frequency_cm-1": 347, "symmetry": "A2 (∥ c)", "relative_intensity": 3, "raman_active": false, "kinetic_energy": "O 86%"}, {"frequency_cm-1": 364, "symmetry": "A1", "relative_intensity": null, "raman_active": true, "kinetic_energy": "O 88%"}, {"frequency_cm-1": 375, "symmetry": "E (⊥ c)", "relative_intensity": 0, "raman_active": true, "kinetic_energy": "O 88%"}, {"frequency_cm-1": 401, "symmetry": "E (⊥ c)", "relative_intensity": 3, "raman_active": true, "kinetic_energy": "O 90%"}, {"frequency_cm-1": 419, "symmetry": "A1", "relative_intensity": null, "raman_active": true, "kinetic_energy": "O 94%"}, {"frequency_cm-1": 466, "symmetry": "E (⊥ c)", "relative_intensity": 3, "raman_active": true, "kinetic_energy": "O 88%"}, {"frequency_cm-1": 514, "symmetry": "A2 (∥ c)", "relative_intensity": 0, "raman_active": false, "kinetic_energy": "O 68%, P 17%"}, {"frequency_cm-1": 515, "symmetry": "E (⊥ c)", "relative_intensity": 15, "raman_active": true, "kinetic_energy": "O 78%, P 20%"}, {"frequency_cm-1": 526, "symmetry": "A1", "relative_intensity": null, "raman_active": true, "kinetic_energy": "O 61%, P 39%"}, {"frequency_cm-1": 547, "symmetry": "E (⊥ c)", "relative_intensity": 0, "raman_active": true, "kinetic_energy": "O 66%, P 19%"}, {"frequency_cm-1": 547, "symmetry": "A2 (∥ c)", "relative_intensity": 20, "raman_active": false, "kinetic_energy": "O 62%, B 26%"}, {"frequency_cm-1": 577, "symmetry": "E (⊥ c)", "relative_intensity": 0, "raman_active": true, "kinetic_energy": "O 65%, P 25%"}, {"frequency_cm-1": 614, "symmetry": "A2 (∥ c)", "relative_intensity": 0, "raman_active": false, "kinetic_energy": "O 72%"}, {"frequency_cm-1": 649, "symmetry": "E (⊥ c)", "relative_intensity": 11, "raman_active": true, "kinetic_energy": "O 88%"}, {"frequency_cm-1": 671, "symmetry": "A1", "relative_intensity": null, "raman_active": true, "kinetic_energy": "O 99%"}, {"frequency_cm-1": 753, "symmetry": "E (⊥ c)", "relative_intensity": 19, "raman_active": true, "kinetic_energy": "O 59%, B 33%"}, {"frequency_cm-1": 815, "symmetry": "A2 (∥ c)", "relative_intensity": 11, "raman_active": false, "kinetic_energy": "O 52%, B 47%", "motion": "stretches B–O"}, {"frequency_cm-1": 867, "symmetry": "E (⊥ c)", "relative_intensity": 28, "raman_active": true, "kinetic_energy": "B 63%, O 36%", "motion": "stretches B–O"}, {"frequency_cm-1": 885, "symmetry": "A2 (∥ c)", "relative_intensity": 31, "raman_active": false, "kinetic_energy": "P 41%, O 35%, B 24%", "motion": "stretches P–O"}, {"frequency_cm-1": 900, "symmetry": "E (⊥ c)", "relative_intensity": 51, "raman_active": true, "kinetic_energy": "O 77%, P 22%", "motion": "stretches P–O"}, {"frequency_cm-1": 955, "symmetry": "E (⊥ c)", "relative_intensity": 100, "raman_active": true, "kinetic_energy": "O 64%, B 27%", "motion": "stretches B–O and P–O"}, {"frequency_cm-1": 959, "symmetry": "A1", "relative_intensity": null, "raman_active": true, "kinetic_energy": "O 51%, B 49%"}, {"frequency_cm-1": 1012, "symmetry": "A2 (∥ c)", "relative_intensity": 63, "raman_active": false, "kinetic_energy": "B 52%, O 47%", "motion": "stretches B–O"}, {"frequency_cm-1": 1037, "symmetry": "E (⊥ c)", "relative_intensity": 31, "raman_active": true, "kinetic_energy": "O 49%, B 40%"}, {"frequency_cm-1": 1048, "symmetry": "A1", "relative_intensity": null, "raman_active": true, "kinetic_energy": "O 62%, B 36%", "motion": "stretches B–O"}, {"frequency_cm-1": 1101, "symmetry": "A1", "relative_intensity": null, "raman_active": true, "kinetic_energy": "O 65%, P 33%", "motion": "stretches P–O"}, {"frequency_cm-1": 1107, "symmetry": "E (⊥ c)", "relative_intensity": 4, "raman_active": true, "kinetic_energy": "O 54%, B 26%, P 20%", "motion": "stretches P–O"}, {"frequency_cm-1": 1176, "symmetry": "E (⊥ c)", "relative_intensity": 14, "raman_active": true, "kinetic_energy": "O 53%, B 24%, P 23%", "motion": "stretches P–O and B–O"}, {"frequency_cm-1": 1198, "symmetry": "A2 (∥ c)", "relative_intensity": 38, "raman_active": false, "kinetic_energy": "O 55%, P 45%", "motion": "stretches P–O"}, {"frequency_cm-1": 1211, "symmetry": "E (⊥ c)", "relative_intensity": 8, "raman_active": true, "kinetic_energy": "O 52%, P 29%, B 19%", "motion": "stretches P–O"}]}, "structure": {"cell": {"a": 6.864, "c": 6.823}, "sites": [["Sr", "3a", 0.3936, 0, "1/3"], ["B", "3a", 0.9013, 0, "1/3"], ["P", "3b", 0.4047, 0, "5/6"], ["O", "3b", 0.9557, 0, "5/6"], ["O", "6c", 0.1381, 0.5869, 0.3119], ["O", "6c", 0.1498, 0.3373, 0.0387]], "relaxed_in": "r²SCAN", "starting_structure": "a measured one from the Crystallography Open Database"}, "ground_state": {"method": "r²SCAN", "program": "dft", "energy_above_hull_meV_per_atom": 0, "magnetic_order": "none"}, "notes_on_the_results": {"notes": ["The Born charges, as means over directions and each element's atoms, are 2.58 for Sr, 2.53 for B, 3.45 for P and −1.71 for O. A line's dipole needn't follow from the mean Born charges, since their principal values run from −2.73 to −1.09 for O."]}, "run_times": {"this_property": ["r²SCAN DFPT Γ-point phonons, permittivity and Born charges with their ground state (24 atoms, 48 k-points, further k-points of its own for the field's response): 62 s on 16 vCPUs (AMD EPYC)."]}}